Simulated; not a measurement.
{"formula": "RuO2", "space_group": "P4_2/mnm", "property": "dilute substitutional solute", "of": {"solute": "Co"}, "method": {"name": "r²SCAN supercell, relaxed in a fixed cell and corrected for its strain", "program": "dft", "known_error": "In pure non-magnetic metals, plain r²SCAN missed 22 measured heats of solution by 0.13 eV on average and up to 0.5, 32 changes of volume by 0.6 Å³ and up to 3.8, with transition metals' the worst, and 18 bindings with a vacancy by 0.07 eV and up to 0.2, and all three heats at saturation were 0.3 to 0.7 eV too high; no compound was checked; no magnet was checked in this functional."}, "notes": ["One atom of Co took the place of one of Ru or O in an antiferromagnetic supercell of 72 atoms that repeats every 9.3 Å, and the atoms were relaxed in the fixed cell. Each of two unlike sites was calculated.", "No site between the atoms was calculated. Each relaxation kept its starting symmetry, so a lower form with less would have been missed. Zero-point motion and the entropy of vibrations are left out.", "The remaining notes are on the crystal's structure and ground state.", "Without a U, r²SCAN can turn an insulating oxide or halide with moments into a metal.", "r²SCAN can give a metal moments that are too large, or that the real one lacks, and can choose the wrong order."], "caution": "The crystal's structure or ground state is in some doubt; see the notes after the results.", "structure": {"cell": {"a": 4.497, "c": 3.111}, "sites": [["Ru", "2a", 0, 0, 0], ["O", "4f", 0.3045, 0.3045, 0]], "relaxed_in": "r²SCAN", "starting_structure": "a measured one from the Crystallography Open Database"}, "values": {"replaces": "Ru", "heat_of_solution_from_its_element_eV": -1.23, "chemical_potential_of_the_replaced_atom_for_that_heat_from_its_element_eV": -1.38, "heat_of_solution_at_saturation_eV": 0.49, "change_of_volume_Å3_per_solute_atom": -6.0}, "ground_state": {"method": "r²SCAN", "program": "dft", "energy_above_hull_meV_per_atom": 0, "magnetic_order": "antiferromagnetic"}, "notes_on_the_results": {"notes": ["Its heat of solution on Ru is −1.23 eV, counted from ferromagnetic fcc Co (space group Fm-3m, lower in r²SCAN than its usual form), so dissolving it gives off heat. That is for the growth of the host that favours the solute most, with a chemical potential, counted from the element at 0 K, of −1.38 eV for Ru, in equilibrium with O₂ gas at 1000 K and 1 bar. It would be 2.25 eV on O, in the growth that favours each. At saturation the heat on Ru is 0.49 eV, with chemical potentials, counted from the elements at 0 K, of −1.72 eV for Co and −1.38 eV for Ru, in equilibrium with O₂ gas at 1000 K and 1 bar and solid Co₃O₄ from the Materials Project. The higher that is, the less dissolves. r²SCAN puts the magnetic metal Co too low in energy beside many of its compounds, so a heat that is counted from it may be some tenths of an eV too high, above all where the solute loses its moment.", "Relaxing moves the nearest atoms: 6 O by 0.05 Å inwards on average. By the cell's stress and the host's bulk modulus, each atom of Co would shrink the crystal by 6.0 Å³, or 57% of a mean atom's volume. For the fixed cell's strain, 0.03 eV has been taken off its energy there. The Co has next to no moment.", "The remaining notes are on the crystal's structure and ground state.", "The ground state leaves out spin–orbit coupling, which is strong on Ru, and can change or remove the moments, and with them the order and any gap."]}, "run_times": {"this_property": ["Choice of a supercell: 2 s on 16 vCPUs (AMD EPYC).", "r²SCAN single point, 8 runs (spin-polarised): from 39 s (6 atoms, 2,520 k-points) to 8.7 min (72 atoms, 210 k-points) on 16 vCPUs, summing to 19 min.", "r²SCAN single point (72 atoms, 210 k-points, spin-polarised): 9.1 min on 32 vCPUs (AMD EPYC).", "r²SCAN relaxation in a fixed cell, 5 runs (72 atoms, 3×3×3 k-mesh, spin-polarised): from 96 s (5 steps) to 7.2 min (15 steps) on 16 vCPUs (AMD EPYC), summing to 17 min.", "Together these used 14 vCPU-hours.", "Its runs, timed or not, include those on the perfect crystal, but not any shared ones behind its elements' energies and its competing phases."]}}